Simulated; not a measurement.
{"formula": "LaPt3As", "space_group": "I4mm", "property": "optical response and colour of a metal", "method": {"name": "r²SCAN", "program": "dft", "known_error": "In our tests on 21 metals, its reflectance near 633 nm missed the measured one by 4 percentage points in the median, but by 19 to 28 in copper, TiN and AuAl₂, and in an earlier test by 38 in VN."}, "notes": ["The spectrum is that of independent particles, without local fields or spin–orbit coupling. The free electrons' damping isn't calculated, but taken as 0.1 eV. The transitions between bands are smeared by 0.1 eV, and their lifetimes, which would smooth peaks and dips, are left out.", "A reflectance is a flat surface's at normal incidence, and the colour is that of its mirror reflection in daylight. They and ε are means over polarisations. The film is free-standing and has that mean ε, and the sunlight is AM1.5G. The sphere is far smaller than the wavelength, and a value for a range is a mean over photon energy. The dip is the lowest clear local minimum from 390 to 750 nm, and its place is only rough.", "r²SCAN misplaces the f levels of La, so the transitions from or to them are unreliable.", "The lowest plasmon is taken as the first energy at which ε₁ rises through zero with an ε₂ under 2, or under 5 if that zero is sharp. The strongest peak of energy loss can lie far higher. Over 8 eV ε₁ often grazes zero, so the plasmon can be many eV wide, and another zero could have counted. Its energy hasn't been tested against measurement."], "structure": {"cell": {"a": 4.131, "c": 11.286}, "sites": [["La", "2a", 0, 0, 0], ["Pt", "2a", 0, 0, 0.4181], ["Pt", "4b", 0, 0.5, 0.2514], ["As", "2a", 0, 0, 0.6307]], "relaxed_in": "r²SCAN", "starting_structure": "a calculated one from the Alexandria database"}, "values": {"unscreened_plasma_energy_of_free_electrons_eV": 3.67, "least_unscreened_plasma_energy_over_polarisations_eV": 3.58, "polarisation_of_plasmon_and_onset": "none, as they are those of the mean ε", "lowest_plasmon_eV": 13.46, "interband_onset_eV": null, "reflectance_percent": {"450 nm": 45, "550 nm": 48, "633 nm": 41, "650 nm": 46}, "permittivity_at_633_nm": {"ε1": 1.8, "ε2": 10}, "dip_in_reflectance": {"wavelength_nm": 610, "reflectance_percent": 36}, "interband_ε2": {"0.5 eV": 32, "0.75 eV": 41, "1 eV": 39, "1.25 eV": 30, "1.5 eV": 23, "2 eV": 9.6, "3 eV": 14, "5 eV": 8.6}, "colour_CIELAB": {"L*": 73, "a*": -10, "b*": -2, "C*": 10}, "sunlight_absorbed_by_an_opaque_piece_percent": 46, "daylight_through_a_10_nm_film_percent": 28, "width_of_hyperbolic_range_eV": 0.0, "absorption_of_a_small_sphere_in_water_um2_per_um3": {"400 to 700 nm": 15, "700 to 1350 nm": 5.6}, "mean_interband_ε2_from_800_to_2500_nm": 34}, "ground_state": {"method": "r²SCAN", "program": "dft", "energy_above_hull_meV_per_atom": 70, "magnetic_order": "none"}, "notes_on_the_results": {"notes": ["The free electrons' plasma energy is 3.67 eV (3.6 across c and 3.9 along c). The mean ε₁ first rises through zero at 0.57 eV, but with an ε₂ of 40 that is too damped to count as a plasmon. The lowest zero that is sharp, or has little loss, is the plasmon at 13.46 eV.", "Up to 8 eV, the mean ε₂ of the transitions between bands has local peaks of 42 at 0.8 eV and 21 at 2.4 eV. It is already over 1 at 0.3 eV, the lowest energy that is looked at, so no onset is given. A clear window, in which it stays under 1 just above the plasmon, is looked for only where the plasmon lies under 5 eV.", "At 633 nm, by axis, ε is −0.24 + 9.6i across c and 5.7 + 11i along c. Depending on the polarisation, it reflects 42% across c and 38% along c, a contrast of 4 points.", "Between 0.5 and 5 eV, a small sphere of it in water absorbs with its most prominent peak at 1.94 eV, where its cross-section for each volume is 17 μm² per μm³ and ε is −1.2 + 10i for the polarisation that absorbs most. By 5 eV that cross-section has risen further, to 54. The sphere's plasmon needs ε₁ near −3.5 and a small ε₂.", "From 0.86 eV to 1.52 eV, ε₁ is negative for one polarisation and positive for another, and that is the widest of several such stretches. But to count as hyperbolic it has to be larger in size than ε₂ in both, and no such range is 0.05 eV wide. Within that stretch it comes nearest at 0.99 eV, where ε is 8.7 + 38i across c and −11 + 45i along c."]}, "run_times": {"this_property": ["r²SCAN single point with independent-particle optics (5 atoms, 800 k-points, 400-point k-mesh for the optics, 97 bands, k·p interpolation between the k-points): 85 s on 4 vCPUs (Intel Xeon)."]}}